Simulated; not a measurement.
{"formula": "SrPdGaAl", "space_group": "R3m", "property": "electric field gradients and quadrupole couplings", "method": {"name": "r²SCAN", "program": "our DFT code", "known_error": "In our tests on 74 crystals, none a known magnet or with a U, 83 quadrupole couplings lay typically 10% from the measured ones, but small ones can be far off, and in four salts with nearly degenerate d orbitals Fe's Mössbauer splittings were mostly 1.6 to 3 times too large."}, "notes": ["The gradients are for atoms at rest. Vzz is the tensor's principal value of largest size. A coupling is the size of eQVzz/h, for the isotope's tabulated quadrupole moment Q (Stone, IAEA, INDC(NDS)-0833, 2021).", "The gradient at Pd is what is left of large parts that cancel. In our repeats of gradients over 0.3 × 10²¹ V/m² that passed our other checks, our DFT code's and VASP's sizes differed by over a quarter at 3 of 36 sites of Pd and 12 of 55 of Pt.", "The gradients are those of the magnetic state, whose order, uneven filling of the orbitals or slight distortion can give a site a gradient or an asymmetry that the structure's symmetry forbids. Where it makes a site's atoms differ, the largest is given. An NQR line leaves out the hyperfine field of that order, which would split it.", "The remaining notes are on the crystal's structure and ground state.", "r²SCAN can give a metal moments that are too large, or that the real one lacks, and can choose the wrong order."], "caution": "Some of these results are doubtful; see the notes after them.", "values": {"sites": {"Sr": {"Vzz_1e21_V_per_m2": -2.51, "asymmetry": 0.0, "isotope": "87Sr", "quadrupole_coupling_size_MHz": 18.5, "highest_NQR_line_MHz": 3.09}, "Pd": {"Vzz_1e21_V_per_m2": 5.08, "asymmetry": 0.0, "isotope": "105Pd", "quadrupole_coupling_size_MHz": 81.1, "highest_NQR_line_MHz": 24.3}, "Ga": {"Vzz_1e21_V_per_m2": 7.02, "asymmetry": 0.0, "isotope": "69Ga", "quadrupole_coupling_size_MHz": 29.0, "highest_NQR_line_MHz": 14.5}, "Al": {"Vzz_1e21_V_per_m2": 3.18, "asymmetry": 0.0, "Vzz_axis": "along c", "isotope": "27Al", "quadrupole_coupling_size_MHz": 11.3, "highest_NQR_line_MHz": 3.38}}}, "structure": {"cell": {"a": 4.318, "c": 17.107}, "sites": [["Sr", "3a", 0, 0, 0], ["Pd", "3a", 0, 0, 0.496], ["Ga", "3a", 0, 0, 0.2015], ["Al", "3a", 0, 0, 0.8025]], "relaxed_in": "r²SCAN", "starting_structure": "a calculated one from the Alexandria database"}, "ground_state": {"method": "r²SCAN", "program": "our DFT code", "energy_above_hull_meV_per_atom": 100, "magnetic_order": "ferromagnetic"}, "notes_on_the_results": {"notes": ["By Löwdin's projections, Al's p orbital along the axis of Vzz holds 0.70 electrons, and the two across it 0.76 each on average. These counts move charge from anions to cations, so they compare only between sites with like neighbours, and to about 0.03 electron. In our tests an imbalance of under 0.2 electron followed the gradient poorly.", "At Sr, Pd and Ga, a coarser mesh of k-points may change the gradient by up to a quarter, or by 0.04 × 10²¹ V/m² where it is small."]}, "run_times": {"this_property": ["Our DFT code, r²SCAN single point with electric field gradients, 2 runs (4 atoms, spin-polarised): 2.2 min (12,544 k-points) and 2.5 min (5,324 k-points) on 16 vCPUs (Intel Xeon).", "Our DFT code, r²SCAN single point (4 atoms, 2,560 k-points, spin-polarised): 57 s on 16 vCPUs (Intel Xeon).", "Together these used 90 vCPU-minutes."]}}